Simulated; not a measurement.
{"formula": "Ni12CuZn3", "space_group": "P4/mmm", "property": "orbital make-up of the electronic states", "method": {"name": "r²SCAN, with Löwdin's projections of the states", "program": "our DFT code", "known_error": "In our tests on 61 crystals, our DFT code and VASP agreed within 0.05 eV on a centre and 1 point on a share nine times in ten, but another choice of orbitals often changes a share by 10 to 60% of itself, and typically moves a centre by 0.1 eV, or by 0.3 for an early metal's d and 0.7 for a metal's p."}, "notes": ["Our DFT code projects the states on free atoms' orbitals, made orthogonal by Löwdin's method, and our own script averages over energy, so counts and shares are approximate.", "A shell's centre is the mean energy of the middle 80% of its filled states, over all its element's atoms, and its marks are the means around their 10% and 90% points. Its count includes its share of the bonds, so a formally empty shell has one too.", "In our tests against measurement (in arXiv:1505.05245 and arXiv:2007.11150), r²SCAN put the d states of Zn and Cd 1.6 to 3.2 eV too high.", "Energies are from the Fermi level, and states are counted down to −12 eV, or −17 for Zn 3d. A shell may have gaps between its marks, so its centre is a mean and needn't be a level. Weight in a distant band can pull a mark far out, and the centre too.", "Densities of states are of both spins, and are converged to about 5%, except beside narrow peaks and in dips. Those at the Fermi level are averaged over about 0.1 eV, so beside a steep edge they take in its tail.", "The rest of the states lies in shells that aren't named, such as most elements' outer s, or in no orbital, as between the atoms. Most metals' empty p shells aren't projected on, so their neighbours' counts and shares take in part of that weight.", "The remaining notes are on the crystal's structure and ground state.", "r²SCAN can give a metal moments that are too large, or that the real one lacks, and can choose the wrong order."], "values": {"filled_shells": {"Ni 3d": {"electrons_per_atom": 8.9, "centre_eV": -1.89, "lower_mark_eV": -3.8, "upper_mark_eV": -0.6}, "Cu 3d": {"electrons_per_atom": 9.7, "centre_eV": -3.17, "lower_mark_eV": -4.4, "upper_mark_eV": -1.3}, "Zn 3d": {"electrons_per_atom": 10.0, "centre_eV": -7.3, "lower_mark_eV": -7.5, "upper_mark_eV": -6.5}}, "states_at_the_fermi_level_per_eV_per_atom": 0.71, "mean_states_per_eV_per_atom_in_ranges_from_the_fermi_level": {"−1.5 to 0 eV": 2.05, "−0.3 to 0 eV": 0.87, "0 to 0.3 eV": 0.65, "0 to 1.5 eV": 0.47}, "shares_at_the_fermi_level_percent": {"Ni 3d": 77, "Cu 3d": 2, "Zn 3d": 1, "the rest": 20}, "states_at_the_fermi_level_per_eV_per_atom_of_its_element": {"Ni 3d": 0.73, "Cu 3d": 0.28, "Zn 3d": 0.023}}, "structure": {"cell": {"a": 3.525, "c": 14.076}, "sites": [["Ni", "1a", 0, 0, 0], ["Ni", "1b", 0, 0, 0.5], ["Ni", "2g", 0, 0, 0.2486], ["Ni", "4i", 0, 0.5, 0.1229], ["Ni", "4i", 0, 0.5, 0.3742], ["Cu", "1c", 0.5, 0.5, 0], ["Zn", "1d", 0.5, 0.5, 0.5], ["Zn", "2h", 0.5, 0.5, 0.2487]], "relaxed_in": "r²SCAN", "starting_structure": "a calculated one from the Alexandria database"}, "ground_state": {"method": "r²SCAN", "program": "our DFT code", "energy_above_hull_meV_per_atom": 31, "magnetic_order": "ferromagnetic"}, "notes_on_the_results": {"notes": ["Within 1.5 eV of the Fermi level the density of states, per eV and atom and averaged over about 0.1 eV, is highest (2.64) at −0.95 eV. Within 1.5 eV of the Fermi level it is lowest (0.24) at +1.35 eV."]}, "run_times": {"this_property": ["Our DFT code, r²SCAN single point with density of states (16 atoms, 300 k-points, 1,805-point k-mesh for the density of states, spin-polarised): 2.8 min on 16 vCPUs (Intel Xeon)."]}}